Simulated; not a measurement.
{"material": "Cd(0001) on YTaO₄(−111) (M′-fergusonite structure)", "family": "metal films on oxides and halides", "design": {"metal": "Cd(0001)", "substrate": "YTaO4(-111)"}, "interface": "Cd(0001) on YTaO₄(−111) (M′-fergusonite structure)", "metal_structure": "hcp", "model": "A clean film on a clean face, at 0 K. It is strained to a common cell with at least six of its atoms to a layer, and never to a smaller one or a multiple of that, even where the two lattices match, so it usually meets the face at many different sites. The work of adhesion is the work to part them, or twice the metal's surface energy if that is less. The contact angle follows from it by the Young–Dupré equation.", "method": "r²SCAN+rVV10 with PAW at 450 eV, in the DFT code. The learned potential PET-MAD searched for the face's reconstruction and the film's placing, and DFT relaxed the lowest that it found, with the ceramic's lower half held and the film's outer layers rigid. There is no dipole correction. Each material's crystal and surface energy, and an insulator's band edges, were calculated once beforehand, and aren't among this design's timed runs.", "check_against_measurements": {"summary": "The work of adhesion was compared with published wetting, mostly read at second hand (Harding 1970, Ogino 1973, Li 1992, Gladkikh 2015, and others). Nearly all is of liquid drops, whose works were divided by 0.78, the median ratio of the liquids' measured tensions to the calculated surface energies. On 46 pairs, changes were 0.73 J/m² off, against 0.84 for predicting none, but changes of substrate alone were no better than predicting none, and Fe, Co and Ni on silica came out about 1 J/m² too low. So the least change is supported only for a change of metal. A single contact angle, fitted to all pairs, does better, at 0.60. Pairs that reacted in the laboratory were left out, though some are allowed here, such as Ti on MgO. The angle was not scored, and the height and the barrier are unchecked. Three pairs that were found later, on Y₂O₃ and BaTiO₃, were missed by 0.4 to 0.6 J/m², and leave those figures nearly as they are. Only 16 of the listed crystals were compared, so the rest are unchecked, as are films of Sb, Bi and compounds.", "properties": {"work of adhesion": {"bar": "missed, with an error in a change of 0.73 J/m² where at most 0.45 was allowed, and 73% of signs right where 80% were needed", "least_change_taken_as_resolved": "0.8 J/m²"}}, "failed": {"a work of adhesion's change between two substrates": "an error in a change of 0.68 J/m², against a bar of 0.45 and 0.60 for predicting no change"}}, "warnings": ["There is no Hubbard U, and no spin unless the metal is a magnet, so electrons that pass to the oxide's cations are poorly described."], "work_of_adhesion_J_per_m2": 0.45, "work_to_part_J_per_m2": 0.45, "work_to_part_before_sides_relax_J_per_m2": 0.48, "work_to_part_by_PET_MAD_J_per_m2": 0.21, "contact_angle_degrees": 92, "metal_surface_energy_J_per_m2": 0.46, "ceramic_surface_energy_mean_of_both_faces_J_per_m2": 1.17, "first_layer_above_highest_ceramic_atom_angstrom": 2.54, "first_layer_to_nearest_ceramic_atom": {"Cd–O": {"least_angstrom": 2.54, "mean_angstrom": 3.17}, "Cd–Ta": {"least_angstrom": 3.72, "mean_angstrom": 4.26}, "Cd–Y": {"least_angstrom": 3.75, "mean_angstrom": 4.18}}, "in_the_top_angstrom_of_a_cell_of_the_bare_face": "4 O", "area_angstrom2": 138.6, "film_principal_strains": [0.0539, -0.0428], "angle_as_laid_between_film_shortest_in_plane_bond_and_face_shortest_repeat_degrees": 21.2, "k_mesh": [4, 2, 1], "electron_barrier_with_HSE06_edges_eV": 1.47, "ceramic_HSE06_gap_on_its_mesh_eV": 5.75, "barrier_range_over_the_middle_atoms_eV": 0.28, "barrier_definition": "The bulk's HSE06 conduction edge, lined up on the electrostatic potential at the slab's middle atoms, less the slab's r²SCAN+rVV10 Fermi level. The range is the span of those atoms' line-ups. That span is between single sites of a thin, relaxed slab, and isn't the mean's error. In 173 test designs the innermost atoms alone moved the mean by at most about 0.25 eV.", "bulk_HSE06_and_r2SCAN_edges_seconds_on_16_CPUs": 59, "crystals": ["YTaO₄ is indexed in P2/c, with a = 5.103 Å, b = 5.430 Å, c = 5.291 Å, β = 96.4°, as DFT relaxed it. It started from the Crystallography Open Database's entry 1535553, which PET-MAD relaxed first."], "structure_relaxed_by_PET_MAD": {"cell_angstrom": [[-3.605, 6.67, 0.0], [-17.177, -6.67, 0.0], [0.0, 0.0, 30.959]], "elements": ["O", "O", "O", "O", "O", "O", "O", "O", "O", "O", "O", "O", "Ta", "Ta", "Ta", "Y", "Y", "Y", "Y", "Y", "Y", "Ta", "Ta", "Ta", "O", "O", "O", "O", "O", "O", "O", "O", "O", "O", "O", "O", "O", "O", "O", "O", "O", "O", "O", "O", "O", "O", "O", "O", "Ta", "Ta", "Ta", "Y", "Y", "Y", "Y", "Y", "Y", "Ta", "Ta", "Ta", "O", "O", "O", "O", "O", "O", "O", "O", "O", "O", "O", "O", "O", "O", "O", "O", "O", "O", "O", "O", "O", "O", "O", "O", "Ta", "Ta", "Ta", "Y", "Y", "Y", "Y", "Y", "Y", "Ta", "Ta", "Ta", "O", "O", "O", "O", "O", "O", "O", "O", "O", "O", "O", "O", "Cd", "Cd", "Cd", "Cd", "Cd", "Cd", "Cd", "Cd", "Cd", "Cd", "Cd", "Cd", "Cd", "Cd", "Cd", "Cd", "Cd", "Cd", "Cd", "Cd", "Cd", "Cd", "Cd", "Cd", "Cd", "Cd", "Cd", "Cd", "Cd", "Cd", "Cd", "Cd", "Cd", "Cd", "Cd", "Cd", "Cd", "Cd", "Cd", "Cd", "Cd", "Cd", "Cd", "Cd", "Cd", "Cd", "Cd", "Cd", "Cd", "Cd", "Cd", "Cd", "Cd", "Cd", "Cd", "Cd", "Cd", "Cd", "Cd", "Cd", "Cd", "Cd", "Cd", "Cd", "Cd", "Cd", "Cd", "Cd", "Cd", "Cd", "Cd", "Cd"], "positions_angstrom": [[-4.765, -0.645, 5.5], [-18.619, -0.645, 5.5], [-11.692, -0.645, 5.5], [-0.942, -0.242, 5.918], [-14.796, -0.242, 5.918], [-7.869, -0.242, 5.918], [-9.373, 2.156, 5.817], [-2.446, 2.156, 5.817], [-12.695, -4.514, 5.817], [-6.572, 2.596, 6.27], [-16.821, -4.074, 6.27], [-13.499, 2.596, 6.27], [-6.106, -1.29, 6.612], [-19.961, -1.29, 6.612], [-13.033, -1.29, 6.612], [-11.399, 1.751, 6.638], [-4.472, 1.751, 6.638], [-14.721, -4.919, 6.638], [-6.313, 4.918, 6.705], [-16.562, -1.751, 6.705], [-9.635, -1.751, 6.705], [-8.015, 1.455, 6.784], [-1.087, 1.455, 6.784], [-14.942, 1.455, 6.784], [-7.524, -2.656, 6.606], [-4.202, 4.014, 6.606], [-14.451, -2.656, 6.606], [-8.4, 4.443, 7.593], [-18.65, -2.226, 7.593], [-11.722, -2.226, 7.593], [-13.073, 0.296, 7.666], [-6.146, 0.296, 7.666], [-20.0, 0.296, 7.666], [-9.763, 0.344, 7.735], [-2.836, 0.344, 7.735], [-16.69, 0.344, 7.735], [-8.089, 1.886, 8.756], [-1.162, 1.886, 8.756], [-15.016, 1.886, 8.756], [-11.43, 2.093, 8.892], [-4.503, 2.093, 8.892], [-14.752, -4.577, 8.892], [-5.988, 4.472, 8.924], [-16.237, -2.197, 8.924], [-9.31, -2.197, 8.924], [-6.598, -1.752, 9.601], [-3.275, 4.917, 9.601], [-13.525, -1.752, 9.601], [-9.772, 0.858, 9.661], [-2.845, 0.858, 9.661], [-16.7, 0.858, 9.661], [-8.111, 4.022, 9.783], [-18.361, -2.648, 9.783], [-11.433, -2.648, 9.783], [-13.236, 0.554, 9.878], [-6.309, 0.554, 9.878], [-16.558, -6.116, 9.878], [-7.974, -2.946, 10.007], [-4.649, 3.724, 10.007], [-14.897, -2.945, 10.004], [-4.193, -0.341, 10.171], [-18.047, -0.34, 10.195], [-11.123, -0.34, 10.151], [-8.423, 0.119, 10.756], [-1.501, 0.113, 10.758], [-15.353, 0.114, 10.756], [-9.921, 2.481, 10.785], [-2.992, 2.481, 10.781], [-13.228, -4.181, 10.775], [-6.329, 2.705, 10.932], [-16.588, -3.971, 10.931], [-13.25, 2.687, 10.93], [-7.98, -2.436, 11.967], [-4.636, 4.22, 11.972], [-14.897, -2.453, 11.954], [-8.279, 4.261, 12.03], [-18.535, -2.421, 12.032], [-11.554, -2.4, 12.027], [-12.952, 0.146, 12.114], [-6.032, 0.166, 12.104], [-19.904, 0.173, 12.097], [-10.217, 0.544, 13.07], [-3.303, 0.583, 13.052], [-17.152, 0.593, 13.053], [-6.418, 3.14, 12.886], [-16.668, -3.532, 12.883], [-9.725, -3.554, 12.893], [-1.196, -0.316, 12.952], [-15.045, -0.331, 12.957], [-8.121, -0.33, 12.953], [-9.955, 2.79, 13.024], [-3.028, 2.803, 13.022], [-13.261, -3.834, 13.027], [-4.699, -0.777, 13.015], [-18.54, -0.758, 12.985], [-11.637, -0.8, 13.046], [-7.842, 1.986, 13.406], [-18.093, -4.683, 13.426], [-14.766, 1.973, 13.406], [-11.975, 2.411, 13.881], [-5.076, 2.445, 13.929], [-15.305, -4.204, 13.925], [-6.538, 4.85, 13.742], [-16.783, -1.82, 13.727], [-9.862, -1.87, 13.83], [-5.997, -1.389, 14.216], [-19.786, -1.326, 14.244], [-12.958, -1.482, 14.176], [-7.352, 6.903, 17.198], [-5.17, 5.036, 17.079], [-6.592, 9.846, 17.21], [-10.121, 5.737, 16.613], [-7.97, 3.872, 17.131], [-9.393, 8.77, 16.455], [-13.064, 4.639, 16.472], [-10.86, 2.828, 17.027], [-12.272, 7.608, 16.886], [-15.908, 3.534, 17.095], [-13.727, 1.687, 16.907], [-15.141, 6.513, 17.18], [-18.78, 2.419, 16.415], [-16.629, 0.593, 16.96], [-18.045, 5.411, 16.957], [-21.611, 1.308, 16.926], [-19.476, -0.596, 16.652], [-20.872, 4.269, 17.111], [-8.891, 7.251, 19.886], [-6.705, 5.402, 19.9], [-8.163, 10.218, 19.896], [-11.714, 6.152, 19.699], [-9.581, 4.297, 19.839], [-11.016, 9.1, 19.829], [-14.564, 5.036, 19.88], [-12.418, 3.2, 19.781], [-13.87, 7.998, 19.859], [-17.466, 3.918, 19.843], [-15.278, 2.086, 19.833], [-16.746, 6.89, 19.902], [-20.298, 2.817, 19.824], [-18.151, 0.98, 19.775], [-19.597, 5.798, 19.835], [-5.991, 8.366, 19.897], [-20.984, -0.124, 19.833], [-22.455, 4.693, 19.867], [-7.296, 6.891, 22.674], [-5.14, 5.038, 22.674], [-6.589, 9.856, 22.674], [-10.159, 5.78, 22.674], [-8.003, 3.927, 22.674], [-9.452, 8.744, 22.674], [-13.021, 4.668, 22.674], [-10.865, 2.815, 22.674], [-12.314, 7.632, 22.674], [-15.884, 3.556, 22.674], [-13.728, 1.704, 22.674], [-15.177, 6.521, 22.674], [-18.747, 2.445, 22.674], [-16.591, 0.592, 22.674], [-18.04, 5.409, 22.674], [-21.61, 1.333, 22.674], [-19.454, -0.52, 22.674], [-20.903, 4.298, 22.674], [-8.969, 7.138, 25.46], [-6.813, 5.286, 25.46], [-8.262, 10.102, 25.46], [-11.831, 6.027, 25.46], [-9.676, 4.174, 25.46], [-11.125, 8.991, 25.46], [-14.694, 4.915, 25.46], [-12.538, 3.062, 25.46], [-13.987, 7.879, 25.46], [-17.557, 3.803, 25.46], [-15.401, 1.951, 25.46], [-16.85, 6.768, 25.46], [-20.42, 2.692, 25.46], [-18.264, 0.839, 25.46], [-19.713, 5.656, 25.46], [-6.106, 8.25, 25.46], [-21.126, -0.272, 25.46], [-22.576, 4.544, 25.46]]}, "structure_relaxed_by_DFT": {"cell_angstrom": [[-3.605, 6.67, 0.0], [-17.177, -6.67, 0.0], [0.0, 0.0, 30.959]], "elements": ["O", "O", "O", "O", "O", "O", "O", "O", "O", "O", "O", "O", "Ta", "Ta", "Ta", "Y", "Y", "Y", "Y", "Y", "Y", "Ta", "Ta", "Ta", "O", "O", "O", "O", "O", "O", "O", "O", "O", "O", "O", "O", "O", "O", "O", "O", "O", "O", "O", "O", "O", "O", "O", "O", "Ta", "Ta", "Ta", "Y", "Y", "Y", "Y", "Y", "Y", "Ta", "Ta", "Ta", "O", "O", "O", "O", "O", "O", "O", "O", "O", "O", "O", "O", "O", "O", "O", "O", "O", "O", "O", "O", "O", "O", "O", "O", "Ta", "Ta", "Ta", "Y", "Y", "Y", "Y", "Y", "Y", "Ta", "Ta", "Ta", "O", "O", "O", "O", "O", "O", "O", "O", "O", "O", "O", "O", "Cd", "Cd", "Cd", "Cd", "Cd", "Cd", "Cd", "Cd", "Cd", "Cd", "Cd", "Cd", "Cd", "Cd", "Cd", "Cd", "Cd", "Cd", "Cd", "Cd", "Cd", "Cd", "Cd", "Cd", "Cd", "Cd", "Cd", "Cd", "Cd", "Cd", "Cd", "Cd", "Cd", "Cd", "Cd", "Cd", "Cd", "Cd", "Cd", "Cd", "Cd", "Cd", "Cd", "Cd", "Cd", "Cd", "Cd", "Cd", "Cd", "Cd", "Cd", "Cd", "Cd", "Cd", "Cd", "Cd", "Cd", "Cd", "Cd", "Cd", "Cd", "Cd", "Cd", "Cd", "Cd", "Cd", "Cd", "Cd", "Cd", "Cd", "Cd", "Cd"], "positions_angstrom": [[-4.765, -0.645, 5.5], [-18.619, -0.645, 5.5], [-11.692, -0.645, 5.5], [-0.942, -0.242, 5.918], [-14.796, -0.242, 5.918], [-7.869, -0.242, 5.918], [-9.373, 2.156, 5.817], [-2.446, 2.156, 5.817], [-12.695, -4.514, 5.817], [-6.572, 2.596, 6.27], [-16.821, -4.074, 6.27], [-13.499, 2.596, 6.27], [-6.106, -1.29, 6.612], [-19.961, -1.29, 6.612], [-13.033, -1.29, 6.612], [-11.399, 1.751, 6.638], [-4.472, 1.751, 6.638], [-14.721, -4.919, 6.638], [-6.313, 4.918, 6.705], [-16.562, -1.751, 6.705], [-9.635, -1.751, 6.705], [-8.015, 1.455, 6.784], [-1.087, 1.455, 6.784], [-14.942, 1.455, 6.784], [-7.524, -2.656, 6.606], [-4.202, 4.014, 6.606], [-14.451, -2.656, 6.606], [-8.4, 4.443, 7.593], [-18.65, -2.226, 7.593], [-11.722, -2.226, 7.593], [-13.073, 0.296, 7.666], [-6.146, 0.296, 7.666], [-20.0, 0.296, 7.666], [-9.763, 0.344, 7.735], [-2.836, 0.344, 7.735], [-16.69, 0.344, 7.735], [-8.089, 1.886, 8.756], [-1.162, 1.886, 8.756], [-15.016, 1.886, 8.756], [-11.43, 2.093, 8.892], [-4.503, 2.093, 8.892], [-14.752, -4.577, 8.892], [-5.988, 4.472, 8.924], [-16.237, -2.197, 8.924], [-9.31, -2.197, 8.924], [-6.598, -1.752, 9.601], [-3.275, 4.917, 9.601], [-13.525, -1.752, 9.601], [-9.772, 0.858, 9.661], [-2.845, 0.858, 9.661], [-16.7, 0.858, 9.661], [-8.111, 4.022, 9.783], [-18.361, -2.648, 9.783], [-11.433, -2.648, 9.783], [-13.236, 0.554, 9.878], [-6.309, 0.554, 9.878], [-16.558, -6.116, 9.878], [-7.973, -2.951, 10.024], [-4.648, 3.718, 10.025], [-14.897, -2.951, 10.024], [-4.202, -0.345, 10.114], [-18.055, -0.344, 10.134], [-11.13, -0.345, 10.107], [-8.425, 0.112, 10.734], [-1.5, 0.109, 10.736], [-15.354, 0.111, 10.737], [-9.927, 2.486, 10.776], [-3.003, 2.483, 10.779], [-13.246, -4.183, 10.777], [-6.338, 2.692, 10.894], [-16.593, -3.983, 10.892], [-13.263, 2.68, 10.894], [-8.005, -2.44, 11.942], [-4.668, 4.224, 11.949], [-14.927, -2.449, 11.941], [-8.267, 4.286, 11.998], [-18.522, -2.4, 11.992], [-11.569, -2.387, 11.997], [-12.95, 0.129, 12.087], [-6.027, 0.138, 12.081], [-19.892, 0.146, 12.077], [-10.222, 0.532, 13.035], [-3.306, 0.557, 13.03], [-17.152, 0.556, 13.042], [-6.428, 3.124, 12.853], [-16.682, -3.554, 12.849], [-9.738, -3.564, 12.86], [-1.194, -0.339, 12.992], [-15.034, -0.348, 12.998], [-8.115, -0.347, 12.992], [-9.954, 2.811, 13.057], [-3.036, 2.818, 13.071], [-13.271, -3.838, 13.067], [-4.714, -0.795, 13.044], [-18.559, -0.79, 13.012], [-11.643, -0.811, 13.056], [-7.859, 1.973, 13.341], [-18.112, -4.699, 13.36], [-14.782, 1.964, 13.355], [-11.991, 2.376, 13.828], [-5.092, 2.385, 13.844], [-15.332, -4.274, 13.848], [-6.563, 4.811, 13.746], [-16.823, -1.872, 13.741], [-9.888, -1.894, 13.788], [-6.107, -1.502, 14.11], [-19.916, -1.47, 14.122], [-13.039, -1.536, 14.098], [-7.489, 6.676, 16.755], [-5.349, 4.805, 16.729], [-6.777, 9.653, 16.884], [-10.348, 5.534, 16.54], [-8.172, 3.667, 16.792], [-9.604, 8.525, 16.543], [-13.251, 4.443, 16.571], [-11.08, 2.58, 16.63], [-12.505, 7.4, 16.602], [-16.126, 3.312, 16.805], [-13.947, 1.482, 16.682], [-15.382, 6.307, 16.777], [-18.966, 2.211, 16.414], [-16.814, 0.352, 16.623], [-18.248, 5.182, 16.726], [-21.817, 1.126, 16.625], [-19.673, -0.754, 16.564], [-21.09, 4.078, 16.727], [-8.753, 7.385, 19.536], [-6.581, 5.534, 19.528], [-8.04, 10.348, 19.577], [-11.61, 6.275, 19.5], [-9.456, 4.441, 19.466], [-10.906, 9.228, 19.533], [-14.452, 5.162, 19.512], [-12.303, 3.312, 19.49], [-13.753, 8.134, 19.475], [-17.33, 4.065, 19.54], [-15.174, 2.194, 19.532], [-16.625, 7.018, 19.54], [-20.181, 2.934, 19.491], [-18.027, 1.106, 19.474], [-19.498, 5.905, 19.527], [-5.868, 8.483, 19.54], [-20.878, -0.017, 19.494], [-22.343, 4.801, 19.493], [-7.258, 6.921, 22.244], [-5.103, 5.068, 22.244], [-6.552, 9.885, 22.244], [-10.121, 5.809, 22.244], [-7.965, 3.956, 22.244], [-9.414, 8.774, 22.244], [-12.984, 4.698, 22.244], [-10.828, 2.845, 22.244], [-12.277, 7.662, 22.244], [-15.847, 3.586, 22.244], [-13.691, 1.733, 22.244], [-15.14, 6.55, 22.244], [-18.71, 2.474, 22.244], [-16.554, 0.622, 22.244], [-18.003, 5.439, 22.244], [-21.572, 1.363, 22.244], [-19.416, -0.49, 22.244], [-20.866, 4.327, 22.244], [-8.931, 7.168, 25.03], [-6.776, 5.315, 25.03], [-8.225, 10.132, 25.03], [-11.794, 6.056, 25.03], [-9.638, 4.204, 25.03], [-11.087, 9.02, 25.03], [-14.657, 4.945, 25.03], [-12.501, 3.092, 25.03], [-13.95, 7.909, 25.03], [-17.52, 3.833, 25.03], [-15.364, 1.98, 25.03], [-16.813, 6.797, 25.03], [-20.382, 2.721, 25.03], [-18.226, 0.869, 25.03], [-19.676, 5.686, 25.03], [-6.069, 8.279, 25.03], [-21.089, -0.243, 25.03], [-22.538, 4.574, 25.03]]}, "run_times": ["search of a film's placings with PET-MAD (180 atoms): 156 s on 16 vCPUs (AMD EPYC).", "r²SCAN+rVV10 relaxation of a slab, 5 runs (72 to 180 atoms): 113 to 2,038 s each on 16 vCPUs (AMD EPYC).", "r²SCAN+rVV10 levels of a slab (180 atoms): 339 s on 16 vCPUs (AMD EPYC)."]}